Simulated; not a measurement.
{"formula": "Mg8RhZn2", "space_group": "C2/m", "property": "plasma frequency and Fermi velocity", "method": {"name": "r²SCAN", "program": "The DFT code and BoltzTraP2 26.3.1", "known_error": "In our tests on 28 metals, its plasma frequencies missed the measured ones by 13% in the median and were mostly too high, most of all in the magnets Fe and FeSn, at 1.7 and 2.6 times the measured."}, "notes": ["BoltzTraP2 interpolated the bands from 6132 irreducible k-points. The sums over the Fermi surface are at 300 K, without spin–orbit coupling. The plasma frequency is Drude's, unscreened. All electrons are taken to have one mean free path λ, which isn't calculated. Correlations that make electrons heavier are left out."], "values": {"plasma_frequency_eV": 5.55, "rms_fermi_velocity_1e5_m_per_s": 8.13, "resistivity_times_mean_free_path_1e-16_ohm_m2": 13.7, "lowest_plasma_frequency_eV": 5.02, "highest_plasma_frequency_eV": 5.9, "resistivity_times_mean_free_path_along_best_axis_1e-16_ohm_m2": 12.3, "resistivity_times_mean_free_path_along_worst_axis_1e-16_ohm_m2": 16.1}, "structure": {"cell": {"a": 15.102, "b": 4.576, "c": 6.639, "beta": 113.35}, "sites": [["Mg", "4i", 0.1051, 0, 0.4295], ["Mg", "4i", 0.1608, 0, 0.9245], ["Mg", "4i", 0.3198, 0, 0.7565], ["Mg", "4i", 0.4793, 0, 0.2164], ["Rh", "2a", 0, 0, 0], ["Zn", "4i", 0.3153, 0, 0.3269]], "relaxed_in": "r²SCAN", "starting_structure": "a calculated one from the Alexandria database"}, "ground_state": {"method": "r²SCAN", "program": "dft", "energy_above_hull_meV_per_atom": 50, "magnetic_order": "none"}, "notes_on_the_results": {"notes": ["The plasma frequency is 5.90 eV along b, 5.70 at 9° from c and 5.02 at 9° from the normal to the bc plane, with a root mean square of 5.55. On their own k-mesh, these sums have 0.34 states per eV and atom at the Fermi level.", "The resistivity times λ is 12.3 × 10⁻¹⁶ Ω m² along b, 13.2 along c and 16.1 normal to the bc plane, with a harmonic mean of 13.7."]}, "run_times": {"this_property": ["r²SCAN single point with band energies, 11 runs (11 atoms, 243 k-points): from 10 s (bands at 102 k-points) to 44 s (bands at 2,044 k-points) on 16 vCPUs (AMD EPYC), summing to 4.1 min.", "BoltzTraP2, band interpolation and Boltzmann transport, 4 runs (11 atoms, 7 bands): from 8 s (102 irreducible k-points) to 29 s (2,071 irreducible k-points) on 4 vCPUs (AMD EPYC), summing to 62 s.", "BoltzTraP2, band interpolation and Boltzmann transport (11 atoms, 7 bands, 6,132 irreducible k-points): 89 s on 32 vCPUs (AMD EPYC).", "Together these used 2.0 vCPU-hours."]}}